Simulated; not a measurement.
{"formula": "La4YCu5", "space_group": "P4/mmm", "property": "orbital make-up of the electronic states", "method": {"name": "r²SCAN, with Löwdin's projections of the states", "program": "our DFT code", "known_error": "In our tests on 61 crystals, our DFT code and VASP agreed within 0.05 eV on a centre and 1 point on a share nine times in ten, but another choice of orbitals often changes a share by 10 to 60% of itself, and typically moves a centre by 0.1 eV, or by 0.3 for an early metal's d and 0.7 for a metal's p."}, "notes": ["Our DFT code projects the states on free atoms' orbitals, made orthogonal by Löwdin's method, and our own script averages over energy, so counts and shares are approximate.", "A shell's centre is the mean energy of the middle 80% of its filled states, over all its element's atoms, and its marks are the means around their 10% and 90% points. Its count includes its share of the bonds, so a formally empty shell has one too.", "Energies are from the Fermi level, and states are counted down to −12 eV, or −17 for La 5d and Y 4d. A shell may have gaps between its marks, so its centre is a mean and needn't be a level. Weight in a distant band can pull a mark far out, and the centre too.", "Densities of states are of both spins, and are converged to about 5%, except beside narrow peaks and in dips. Those at the Fermi level are averaged over about 0.1 eV, so beside a steep edge they take in its tail.", "The rest of the states lies in shells that aren't named, such as most elements' outer s, or in no orbital, as between the atoms. Most metals' empty p shells aren't projected on, so their neighbours' counts and shares take in part of that weight.", "The d shells of La and Y are wide enough to take in part of the neighbours' states, so their weight in the filled states and at the Fermi level can be too high.", "The f shell of La is empty in the free atom, so its count is mixed in from other states, and its weight in the filled states and at the Fermi level depends much on the projection."], "structure": {"cell": {"a": 3.599, "c": 18.157}, "sites": [["La", "2g", 0, 0, 0.1945], ["La", "2g", 0, 0, 0.3984], ["Y", "1a", 0, 0, 0], ["Cu", "1d", 0.5, 0.5, 0.5], ["Cu", "2h", 0.5, 0.5, 0.0854], ["Cu", "2h", 0.5, 0.5, 0.2969]], "relaxed_in": "r²SCAN", "starting_structure": "a calculated one from the Alexandria database"}, "values": {"filled_shells": {"La 5d": {"electrons_per_atom": 2.4, "centre_eV": -1.88, "lower_mark_eV": -3.9, "upper_mark_eV": -0.2}, "La 4f": {"electrons_per_atom": 0.2, "centre_eV": -1.43, "lower_mark_eV": -3.3, "upper_mark_eV": -0.1}, "Y 4d": {"electrons_per_atom": 2.2, "centre_eV": -1.97, "lower_mark_eV": -3.9, "upper_mark_eV": -0.3}, "Cu 3d": {"electrons_per_atom": 9.7, "centre_eV": -3.06, "lower_mark_eV": -3.4, "upper_mark_eV": -2.6}}, "states_at_the_fermi_level_per_eV_per_atom": 0.7, "mean_states_per_eV_per_atom_in_ranges_from_the_fermi_level": {"−1.5 to 0 eV": 0.62, "−0.3 to 0 eV": 0.78, "0 to 0.3 eV": 0.91, "0 to 1.5 eV": 0.99}, "shares_at_the_fermi_level_percent": {"La 5d": 53, "Y 4d": 11, "Cu 3d": 8, "La 4f": 7, "the rest": 21}, "states_at_the_fermi_level_per_eV_per_atom_of_its_element": {"La 5d": 0.92, "La 4f": 0.12, "Y 4d": 0.77, "Cu 3d": 0.11}}, "ground_state": {"method": "r²SCAN", "program": "our DFT code", "energy_above_hull_meV_per_atom": 49, "magnetic_order": "none"}, "notes_on_the_results": {"notes": ["Within 1.5 eV of the Fermi level the density of states, per eV and atom and averaged over about 0.1 eV, is highest (1.56) at the upper end of that range. Within 1.5 eV of the Fermi level it is lowest (0.23) at the lower end of that range."]}, "run_times": {"this_property": ["Our DFT code, r²SCAN single point with density of states (10 atoms, 300 k-points, 1,296-point k-mesh for the density of states): 27 s on 16 vCPUs (AMD EPYC)."]}}